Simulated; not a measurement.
{"material": "amorphous Si₉Se₇₃Te₁₈", "family": "selector and phase-change alloys", "design": {"base": "Se", "second": "Te", "second_percent": 18, "third": "Si", "third_percent": 9, "fourth": null, "fourth_percent": 0}, "nominal_atomic_percent": {"Se": 73.0, "Si": 9.0, "Te": 18.0}, "method": "One cell of this glass, which learned potentials quenched from the melt and DFT then relaxed. One cell's values scatter about the glass's. The melts were cooled under a load, which was chosen to bring six trial glasses near their measured densities. So fast a quench leaves more disorder than a real glass has, and the composition may really crystallise or unmix. VASP then calculated the cells in r²SCAN+rVV10 at one k-point, without spin. A cell counts as relaxed if no force is over 0.15 eV/Å. A learned potential proposes how the ions follow a strain or a field, and directions in which it slides are pinned. That can leave one cell's modulus a fifth too high. The moduli are Voigt's averages, an upper bound. Neighbours are counted within 0.4 Å of the sum of their covalent radii but not across four-membered rings, and their means are over the atoms. The mean bond length averages each kind of bond's median. The formation energy is from the elements' crystals and molecules, whose runs had their own cutoff and k-meshes, with no correction. The electrons' responses are plain r²SCAN's. The spectrum is of independent electrons on a finer mesh, with the empty bands raised by HSE06's shift. Tauc's line is fitted where α is 100,000 to 400,000 per cm. The index is at 1550 nm, from that spectrum alone. The index leaves out the defects' absorption, below the Tauc gap or under 0.25 eV in r²SCAN. A nearly gapless cell's index can be a fifth from the others'.", "check_against_measurements": {"summary": "Against measurements on chalcogenide films and glasses, this method's mean error, and its root-mean-square error in a change, were: density 3% low and 4% (32 cases, and 1 with no value); Young's modulus 14% low and 20% (32 cases); index 7% high and 11% (18 cases); dielectric constant κ 4% high and 24% (8 cases, and 2 with no value); Tauc gap 22% low and 29% (27 cases). Over amorphous materials of all sorts, they were 1% high and 2% for 50 bond lengths, and 1% high and 13% for 53 coordination numbers. Between like materials the Tauc gap did no better than predicting no change. There were too few cases to judge dielectric constant κ. No formation energy or thermal conductivity was compared.", "properties": {"density": {"bar": "met", "least_change_taken_as_resolved": "10%"}, "Young's modulus": {"bar": "missed, with an error in a change of 20%, against a bar of 13% and 44% for predicting no change", "least_change_taken_as_resolved": "22%"}, "refractive index": {"bar": "missed, with an error in a change of 11%, against a bar of 3.5% and 22% for predicting no change", "least_change_taken_as_resolved": "13%"}, "mean bond length": {"bar": "missed, with an error in a change of 2.7% among films, against a bar of 2% and 22% for predicting no change", "least_change_taken_as_resolved": "4%"}, "mean coordination number": {"bar": "missed, with an error in a change of 13% (15% among films), against a bar of 10% and 69% for predicting no change", "least_change_taken_as_resolved": "17%"}}, "failed": {"Tauc gap, between like materials": "an error in a change of 29%, against a bar of 9% and 24% for predicting no change"}}, "atoms_in_the_cell": {"Se": 73, "Si": 9, "Te": 18}, "density_g_per_cm3": 4.433, "youngs_modulus_gpa": 14.636, "mean_coordination": 2.22, "mean_bond_length_angstrom": 2.433, "formation_energy_ev_per_atom": -0.025, "refractive_index": 3.145, "tauc_gap_ev": 0.929, "bulk_modulus_gpa": 13.701, "shear_modulus_gpa": 5.536, "hse06_gap_between_levels_at_gamma_ev": 0.3, "failures": ["It gave no response to a field. Its gap in r²SCAN is under 0.25 eV, which is too narrow for a finite field."], "structure_from_the_learned_potential": {"cubic_cell_side_angstrom": 14.657, "positions_angstrom": {"Se": [[3.944, 12.474, 13.569], [7.139, 6.006, 2.646], [9.284, 12.212, 9.361], [12.441, 1.89, 5.571], [10.18, 13.712, 0.274], [0.478, 12.303, 0.032], [10.278, 9.899, 6.238], [0.681, 6.691, 6.448], [4.042, 0.497, 11.378], [11.715, 12.523, 1.675], [2.285, 3.977, 9.859], [13.962, 1.942, 11.466], [0.35, 13.849, 7.03], [11.511, 7.003, 7.712], [11.394, 12.001, 6.002], [3.664, 4.846, 1.525], [12.45, 4.861, 8.28], [14.351, 3.986, 0.016], [2.782, 9.238, 4.821], [9.73, 13.433, 5.244], [9.398, 10.046, 0.096], [10.831, 0.121, 11.229], [5.187, 7.512, 12.312], [8.788, 2.663, 1.585], [14.606, 9.269, 8.952], [5.58, 0.684, 1.993], [10.985, 3.907, 13.313], [7.605, 3.017, 12.238], [6.316, 8.688, 6.893], [13.532, 13.833, 13.938], [4.951, 3.35, 4.643], [13.165, 12.49, 9.348], [12.325, 7.257, 14.546], [0.937, 7.174, 8.729], [12.436, 7.96, 3.734], [0.363, 14.635, 12.2], [3.368, 1.796, 7.135], [1.564, 7.745, 12.377], [6.992, 4.335, 14.236], [5.574, 14.005, 5.619], [3.546, 9.072, 12.794], [8.427, 4.7, 10.732], [7.25, 10.666, 4.392], [13.357, 6.65, 2.097], [10.902, 7.381, 11.833], [1.099, 0.313, 5.149], [8.193, 6.353, 13.935], [0.562, 3.208, 3.363], [2.598, 3.719, 12.179], [7.839, 13.012, 12.706], [4.248, 14.163, 7.506], [7.889, 12.329, 2.85], [3.95, 7.277, 1.288], [2.151, 0.887, 0.164], [7.409, 0.826, 9.92], [9.221, 9.368, 4.226], [11.322, 11.137, 12.158], [5.041, 11.41, 8.269], [4.548, 6.478, 8.837], [13.877, 5.44, 11.502], [2.947, 11.414, 5.685], [2.075, 12.431, 10.095], [6.112, 4.979, 8.049], [6.331, 12.041, 1.135], [14.169, 10.157, 14.638], [1.347, 9.457, 2.93], [7.073, 4.32, 4.34], [10.287, 4.669, 4.346], [5.785, 8.033, 10.075], [9.654, 1.056, 3.234], [8.753, 2.547, 6.632], [5.871, 1.104, 14.36], [5.777, 11.695, 10.478]], "Si": [[10.291, 2.468, 4.972], [0.354, 3.723, 12.506], [3.982, 12.846, 11.304], [9.709, 11.976, 13.542], [8.732, 13.955, 10.805], [9.713, 5.613, 12.395], [3.942, 0.122, 13.626], [12.822, 5.279, 13.525], [11.275, 12.684, 10.481]], "Te": [[8.847, 0.059, 7.512], [3.322, 5.075, 5.708], [14.497, 9.538, 12.108], [13.795, 10.282, 3.817], [0.577, 13.43, 3.149], [4.168, 12.724, 3.823], [3.238, 1.844, 2.39], [1.43, 1.79, 8.767], [12.572, 0.004, 7.724], [12.637, 14.521, 3.002], [5.367, 7.695, 3.355], [7.737, 6.721, 6.765], [2.596, 10.26, 8.827], [10.657, 4.348, 1.773], [1.812, 5.312, 3.255], [9.424, 7.281, 9.105], [13.755, 4.422, 6.184], [6.886, 9.792, 0.05]]}}, "structure_relaxed_by_dft": {"cubic_cell_side_angstrom": 14.603, "positions_angstrom": {"Se": [[3.981, 12.288, 13.499], [7.105, 6.392, 2.55], [9.333, 12.402, 9.287], [12.334, 1.983, 5.401], [10.094, 13.616, 0.43], [0.457, 12.042, 0.165], [10.424, 10.072, 6.416], [0.575, 6.712, 6.434], [3.853, 0.42, 11.386], [11.553, 12.367, 1.868], [2.368, 3.918, 9.968], [13.987, 1.688, 11.481], [0.314, 13.834, 6.98], [11.453, 7.072, 7.598], [11.542, 12.083, 5.853], [3.513, 5.072, 1.499], [12.235, 4.875, 8.176], [14.207, 3.75, 0.072], [2.647, 9.207, 4.925], [9.83, 13.589, 5.274], [9.615, 9.954, 0.059], [10.69, 0.318, 11.378], [5.132, 7.504, 12.318], [8.551, 2.772, 1.57], [0.052, 9.326, 8.904], [5.667, 0.74, 1.993], [10.86, 3.744, 13.181], [7.397, 2.924, 12.097], [6.193, 8.55, 6.763], [13.477, 13.664, 14.114], [4.942, 3.595, 4.557], [13.207, 12.856, 9.453], [12.262, 7.067, 14.345], [0.917, 7.157, 8.731], [12.448, 7.663, 3.631], [0.345, 14.341, 12.34], [3.526, 1.916, 7.08], [1.477, 7.62, 12.242], [6.867, 4.389, 14.103], [5.466, 13.947, 5.228], [3.408, 9.013, 12.631], [8.335, 4.505, 10.584], [7.359, 10.593, 4.664], [13.456, 6.613, 1.87], [10.794, 7.211, 11.485], [1.179, 0.281, 5.123], [8.165, 6.319, 13.743], [0.598, 3.104, 3.394], [2.653, 3.55, 12.316], [7.813, 12.865, 12.691], [4.453, 14.248, 7.275], [7.858, 12.26, 3.061], [3.732, 7.441, 1.327], [2.172, 0.59, 0.404], [7.274, 0.884, 9.964], [9.329, 9.309, 4.484], [11.375, 11.258, 12.068], [5.184, 11.306, 8.184], [4.524, 6.444, 8.821], [13.879, 5.152, 11.432], [2.99, 11.371, 5.776], [2.168, 12.347, 9.92], [6.011, 4.884, 8.037], [6.405, 11.814, 1.261], [14.007, 9.953, 14.571], [1.252, 9.415, 2.992], [7.022, 4.605, 4.166], [10.254, 4.835, 4.207], [5.806, 7.956, 10.105], [9.494, 1.205, 3.221], [8.71, 2.742, 6.603], [5.849, 1.029, 14.265], [5.834, 11.627, 10.419]], "Si": [[10.194, 2.644, 4.897], [0.4, 3.488, 12.538], [3.989, 12.72, 11.23], [9.739, 11.948, 13.518], [8.643, 14.01, 10.858], [9.625, 5.442, 12.214], [3.919, 14.586, 13.632], [12.759, 5.029, 13.425], [11.253, 12.908, 10.491]], "Te": [[9.041, 0.272, 7.535], [3.185, 5.242, 5.699], [14.404, 9.468, 11.981], [13.562, 10.072, 3.801], [0.653, 13.146, 3.273], [3.867, 12.613, 3.62], [3.356, 1.888, 2.382], [1.551, 1.856, 8.678], [12.579, 0.282, 7.728], [12.771, 14.37, 2.86], [5.253, 7.963, 3.339], [7.576, 6.566, 6.597], [2.718, 10.168, 8.645], [10.476, 4.403, 1.642], [1.647, 5.313, 3.282], [9.411, 7.26, 9.039], [13.71, 4.363, 6.201], [7.113, 9.6, 0.272]]}}, "run_times": ["melt and quench on a learned NEP in LAMMPS, and an anneal on PET-MAD-S 1.6, 6 runs (100 atoms): 838 to 1,277 s each on 4 vCPUs (AMD EPYC, Intel Xeon).", "r²SCAN+rVV10 relaxation in VASP, 6 runs (100 atoms): 1,126 to 2,092 s each on 16 vCPUs (AMD EPYC).", "r²SCAN response to a field in VASP, with no result: 135 s on 16 vCPUs (AMD EPYC).", "r²SCAN+rVV10 elastic constants in VASP, 6 runs (100 atoms): 929 to 1,348 s each on 16 vCPUs (AMD EPYC, Intel Xeon).", "HSE06 levels in VASP, 4 runs (100 atoms): 157 to 269 s each on 16 vCPUs (AMD EPYC, Intel Xeon).", "r²SCAN optical spectrum in VASP, 4 runs (100 atoms): 393 to 1,056 s each on 16 vCPUs (AMD EPYC, Intel Xeon).", "r²SCAN response to a field in VASP, 3 runs (100 atoms): 2,500 to 3,457 s each on 16 vCPUs (AMD EPYC).", "r²SCAN+rVV10 force constants in VASP, 3 runs (100 atoms): 839 to 1,420 s each on 16 vCPUs (AMD EPYC, Intel Xeon)."]}